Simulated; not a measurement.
{"formula": "Pb3(SeO3)2I2", "space_group": "C2/c", "property": "orbital make-up of the electronic states", "method": {"name": "r²SCAN, with Löwdin's projections of the states", "program": "our DFT code", "known_error": "In our tests on 61 crystals, our DFT code and VASP agreed within 0.05 eV on a centre and 1 point on a share nine times in ten, but another choice of orbitals often changes a share by 10 to 60% of itself, and typically moves a centre by 0.1 eV, or by 0.3 for an early metal's d and 0.7 for a metal's p."}, "notes": ["Our DFT code projects the states on free atoms' orbitals, made orthogonal by Löwdin's method, and our own script averages over energy, so counts and shares are approximate.", "A shell's centre is the mean energy of the middle 80% of its filled states, over all its element's atoms, and its marks are the means around their 10% and 90% points. Its count includes its share of the bonds, so a formally empty shell has one too.", "What a shell has below the lowest energy that is counted, as in the 2s bands of N, O and F, is left out, so its count can be short.", "Energies are from the valence-band top, and states are counted down to −12 eV, or −17 for Pb 6s. A shell may have gaps between its marks, so its centre is a mean and needn't be a level. Weight in a distant band can pull a mark far out, and the centre too.", "The shares of the highest filled and the lowest empty state are means over any states that are degenerate with them. Those within 0.3 eV can differ, since a flatter band nearby can outweigh that state.", "The rest of the states lies in shells that aren't named, such as most elements' outer s, or in no orbital, as between the atoms.", "These states are calculated without spin–orbit coupling, which would split I 5p, Pb 6p and Se 4p.", "The remaining notes are on the crystal's structure and ground state.", "The gap in r²SCAN is typically 20 to 30% too narrow, by our tests.", "With spin–orbit coupling a gap in r²SCAN is usually too narrow, so it needn't be nearer the real one than the gap without."], "caution": "The crystal's structure or ground state is in some doubt; see the notes after the results.", "values": {"filled_shells": {"Pb 6s": {"electrons_per_atom": 1.9, "centre_eV": -5.94, "lower_mark_eV": -7.7, "upper_mark_eV": -0.9}, "Pb 6p": {"electrons_per_atom": 1.1, "centre_eV": -3.15, "lower_mark_eV": -8.7, "upper_mark_eV": -1.1}, "Se 4p": {"electrons_per_atom": 2.1, "centre_eV": -5.05, "lower_mark_eV": -6.8, "upper_mark_eV": -1.7}, "I 5p": {"electrons_per_atom": 5.4, "centre_eV": -0.98, "lower_mark_eV": -2.6, "upper_mark_eV": -0.2}, "O 2p": {"electrons_per_atom": 4.9, "centre_eV": -3.05, "lower_mark_eV": -6.6, "upper_mark_eV": -1.0}}, "shares_within_0.3_eV_of_the_valence_band_top_percent": {"I 5p": 64, "O 2p": 21, "Pb 6s": 10, "Pb 6p": 2, "Se 4p": 1, "the rest": 3}, "shares_within_0.3_eV_of_the_conduction_band_bottom_percent": {"Pb 6p": 49, "Se 4p": 22, "O 2p": 7, "I 5p": 5, "the rest": 17}, "shares_of_the_highest_filled_state_percent": {"I 5p": 76, "O 2p": 13, "Pb 6s": 6, "Se 4p": 2, "the rest": 3}, "shares_of_the_lowest_empty_state_percent": {"Pb 6p": 71, "Se 4p": 8, "O 2p": 2, "the rest": 19}}, "structure": {"cell": {"a": 13.522, "b": 5.794, "c": 14.618, "beta": 93.76}, "sites": [["Pb", "4e", 0, 0.0772, 0.25], ["Pb", "8f", 0.2056, 0.4758, 0.8455], ["Se", "8f", 0.1018, 0.491, 0.6313], ["I", "8f", 0.1403, 0.0109, 0.946], ["O", "8f", 0.0171, 0.4515, 0.3501], ["O", "8f", 0.1368, 0.2683, 0.7043], ["O", "8f", 0.1555, 0.2853, 0.1978]], "relaxed_in": "r²SCAN", "starting_structure": "a calculated one from the Materials Project"}, "ground_state": {"method": "r²SCAN", "program": "our DFT code", "energy_above_hull_meV_per_atom": 0, "magnetic_order": "none"}, "notes_on_the_results": {"notes": ["The remaining notes are on the crystal's structure and ground state.", "The ground state's band edges weren't searched for again with spin–orbit coupling, so its gap with that may be too wide."]}, "run_times": {"this_property": ["Our DFT code, r²SCAN single point with density of states (26 atoms, 75 k-points, 484-point k-mesh for the density of states): 92 s on 16 vCPUs (AMD EPYC)."]}}